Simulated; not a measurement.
{"formula": "TiIBr2", "space_group": "Amm2", "property": "altermagnetism and spin splitting", "method": {"name": "r²SCAN+U+rVV10 (U = 1.4 eV on Ti)", "program": "dft", "known_error": "Its classing of a given order agreed with a second analysis for all 137 antiferromagnets in our tests, so it is as sure as the calculated order and structure."}, "notes": ["The values leave out spin–orbit coupling.", "The remaining notes are on the crystal's structure and ground state.", "In our tests on five chlorides and bromides, the gap in r²SCAN with a U was up to 1.5 eV too narrow.", "r²SCAN+U+rVV10 can choose the wrong magnetic order, or give one to a crystal that really has none.", "A U can give moments to a compound with one d electron that really has none, as it does the metal SrVO₃, and VO₂, whose ions really pair."], "caution": "Some of these results are doubtful; see the notes after them.", "structure": {"cell": {"a": 6.319, "b": 12.091, "c": 6.739}, "sites": [["Ti", "4c", 0.2545, 0, 0], ["I", "4d", 0, 0.1627, 0.1741], ["Br", "2a", 0, 0, 0.6981], ["Br", "2b", 0.5, 0, 0.3067], ["Br", "4e", 0.5, 0.1478, 0.8402]], "relaxed_in": "r²SCAN+U+rVV10 (U = 1.4 eV on Ti)", "starting_structure": "a calculated one from the Open Quantum Materials Database"}, "values": {"is_altermagnet": false, "largest_spin_moment_within_a_sphere_μB": 0.82, "best_other_order_less_best_altermagnet_meV_per_magnetic_atom": -0.5}, "ground_state": {"method": "r²SCAN+U+rVV10", "program": "dft", "energy_above_hull_meV_per_atom": 25, "magnetic_order": "antiferromagnetic"}, "notes_on_the_results": {"notes": ["In the calculated order, spins are opposed in all of the Ti–Ti pairs at 3.10 Å and in all at 3.22 Å. The real crystal's pattern can be another.", "It isn't an altermagnet, since a translation takes one spin's atoms to the other's, which makes the two spins' bands the same at every k-point. Of the orders that were searched, the best altermagnet lies within 0.5 meV per Ti of it, which is too close to rank. That compares the best order of each sort on the structure and k-points of the search's rougher runs, and so leaves out what each gains by relaxing. The two oppose about the same shares of the near pairs of spins, so a list of orders by those shares may show them as one."]}}